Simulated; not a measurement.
{"formula": "Tl3IrCl6", "space_group": "P2_1/c", "property": "electric field gradients and quadrupole couplings", "method": {"name": "r²SCAN+rVV10", "program": "dft", "known_error": "These runs use's own PAW data, which differ from the ground state's."}, "notes": ["The gradients are for atoms at rest. Vzz is the tensor's principal value of largest size. A coupling is the size of eQVzz/h, for the isotope's tabulated quadrupole moment Q (Stone, IAEA, INDC(NDS)-0833, 2021). A site's number counts its element's sites in the structure's order.", "Spin–orbit coupling is left out, which can move the gradients at and beside Tl and Ir. In our tests it moved some heavy elements' by next to nothing, and Bi's in Bi₂Se₃ by over half.", "We haven't compared a gradient at Tl1 and Tl2 with measurement, so the known error doesn't cover it.", "The remaining notes are on the crystal's structure and ground state.", "In our tests on compounds of Rh, Ir, Pd, Pt or Au with oxygen or a halogen, the gap in r²SCAN+rVV10 was typically 30 to 50% narrower than HSE06's, which may itself be too wide.", "With spin–orbit coupling a gap in r²SCAN+rVV10 is usually too narrow, so it needn't be nearer the real one than the gap without."], "caution": "Some of these results are doubtful; see the notes after them.", "values": {"sites": {"Tl1": {"Vzz_1e21_V_per_m2": 5.72, "asymmetry": 0.63}, "Tl2": {"Vzz_1e21_V_per_m2": -2.07, "asymmetry": 0.55}, "Ir": {"Vzz_1e21_V_per_m2": 1.25, "asymmetry": 0.92, "Vzz_axis": "at 86° to its shortest bond (to Cl)", "isotope": "191Ir", "quadrupole_coupling_size_MHz": 24.7, "highest_NQR_line_MHz": 14.0}, "Cl1": {"Vzz_1e21_V_per_m2": 18.0, "asymmetry": 0.13, "isotope": "35Cl", "quadrupole_coupling_size_MHz": 35.6, "highest_NQR_line_MHz": 17.9}, "Cl2": {"Vzz_1e21_V_per_m2": 19.2, "asymmetry": 0.1, "isotope": "35Cl", "quadrupole_coupling_size_MHz": 37.9, "highest_NQR_line_MHz": 19.0}, "Cl3": {"Vzz_1e21_V_per_m2": 17.7, "asymmetry": 0.2, "isotope": "35Cl", "quadrupole_coupling_size_MHz": 35.0, "highest_NQR_line_MHz": 17.6}}}, "structure": {"cell": {"a": 6.669, "b": 8.008, "c": 11.875, "beta": 120.32}, "sites": [["Tl", "2a", 0, 0, 0], ["Tl", "4e", 0.2014, 0.0814, 0.7531], ["Ir", "2d", 0.5, 0, 0.5], ["Cl", "4e", 0.1713, 0.1464, 0.4719], ["Cl", "4e", 0.2952, 0.7549, 0.9398], ["Cl", "4e", 0.3917, 0.0506, 0.2816]], "relaxed_in": "r²SCAN+rVV10", "starting_structure": "a calculated one from the Alexandria database"}, "ground_state": {"method": "r²SCAN+rVV10", "program": "dft", "energy_above_hull_meV_per_atom": 33, "magnetic_order": "none"}, "notes_on_the_results": {"notes": ["By Löwdin's projections in the DFT code, Ir's d orbitals hold 7.66 electrons, and dxy + dx²−y² − (dxz + dyz)/2 − dz² is +0.03, with z along the axis of Vzz. These counts move charge from anions to cations, so they compare only between sites with like neighbours, and to about 0.03 electron. A positive imbalance makes Vzz more positive, but uneven p orbitals, which aren't counted, often outweigh it.", "The gradient at Ir is less sure than the known error says.", "Where the asymmetry is near 1, Vzz's sign and axis say little.", "The remaining notes are on the crystal's structure and ground state.", "The crystal lies 33 meV per atom above another structure of this formula, one built by analogy with a form of K₃IrCl₆, in space group P2_1/c too but with its atoms arranged differently."]}, "run_times": {"this_property": ["r²SCAN+rVV10 single point with electric field gradients (20 atoms, 72 k-points): 96 s on 4 vCPUs (Intel Xeon).", "r²SCAN+rVV10 single point (20 atoms, 72 k-points): 16 s on 16 vCPUs (AMD EPYC).", "Together these used 11 vCPU-minutes."]}}